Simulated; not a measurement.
{"material": "amorphous Si₅₅Mg₄₀Y₅ oxide", "family": "silicate glasses and oxynitrides", "design": {"base": "Si", "second": "Mg", "second_percent": 40, "third": "Y", "third_percent": 5, "fourth": null, "fourth_percent": 0, "nitrogen": 0}, "nominal_atomic_percent": {"Mg": 15.53, "O": 61.17, "Si": 21.36, "Y": 1.94}, "method": "One cell of this glass, which learned potentials quenched from the melt and DFT then relaxed. One cell's values scatter about the glass's. Springs kept the hot anions from pairing. So fast a quench leaves more disorder than a real glass has, and the composition may really crystallise or unmix. VASP then calculated the cells in r²SCAN+rVV10 at one k-point, without spin. A cell counts as relaxed if no force is over 0.15 eV/Å. A learned potential proposes how the ions follow a strain or a field, and directions in which it slides are pinned. That can leave one cell's modulus a fifth too high. The moduli are Voigt's averages, an upper bound. Neighbours are counted within 1.32 times the cation's usual distance to its three nearest anions, and their means are over the cations. The mean bond length averages each kind of bond's median. The formation energy is from the elements' crystals and molecules, whose runs had their own cutoff and k-meshes, with no correction. The electrons' responses are plain r²SCAN's. The spectrum is of independent electrons on a finer mesh, with the empty bands raised by HSE06's shift. Tauc's line is fitted where α is 30,000 to 200,000 per cm, and no gap is given where it ends well below the cells' lowest transitions. The index is at 633 nm, from ε∞ in a finite field, with that spectrum's dispersion.", "check_against_measurements": {"summary": "Against measurements on dense films and bulk glasses of oxides and oxynitrides, this method's mean error, and its root-mean-square error in a change, were: density 1% low and 5% (45 cases); Young's modulus 18% low and 21% (29 cases); index 1% high and 3% (34 cases); dielectric constant κ 3% low and 37% (76 cases); Tauc gap 13% low and 23% (31 cases, and 1 with no value). Over amorphous materials of all sorts, they were 1% high and 2% for 50 bond lengths, and 1% high and 13% for 53 coordination numbers. No formation energy or thermal conductivity was compared.", "properties": {"density": {"bar": "met", "least_change_taken_as_resolved": "12%"}, "Young's modulus": {"bar": "missed, with an error in a change of 21% (23% among films), against a bar of 11% and 64% for predicting no change", "least_change_taken_as_resolved": "26%"}, "refractive index": {"bar": "missed, with an error in a change of 4.1% among films, against a bar of 3.5% and 19% for predicting no change", "least_change_taken_as_resolved": "7%"}, "dielectric constant κ": {"bar": "missed, with an error in a change of 37% (45% among films), against a bar of 15% and 90% for predicting no change", "least_change_taken_as_resolved": "45%"}, "Tauc gap": {"bar": "missed, with an error in a change of 23%, against a bar of 9% and 39% for predicting no change", "least_change_taken_as_resolved": "26%"}, "mean bond length": {"bar": "missed, with an error in a change of 2.7% among films, against a bar of 2% and 22% for predicting no change", "least_change_taken_as_resolved": "4%"}, "mean coordination number": {"bar": "missed, with an error in a change of 13% (15% among films), against a bar of 10% and 69% for predicting no change", "least_change_taken_as_resolved": "17%"}}}, "atoms_in_the_cell": {"Mg": 15, "O": 60, "Si": 21, "Y": 2}, "density_g_per_cm3": 2.717, "youngs_modulus_gpa": 85.121, "mean_coordination": 4.342, "mean_bond_length_angstrom": 1.838, "formation_energy_ev_per_atom": -3.005, "static_dielectric_constant": 6.216, "refractive_index": 1.573, "tauc_gap_ev": 6.137, "bulk_modulus_gpa": 54.939, "shear_modulus_gpa": 34.274, "electronic_dielectric_constant": 2.441, "hse06_gap_between_levels_at_gamma_ev": 5.233, "failures": [], "structure_from_the_learned_potential": {"cubic_cell_side_angstrom": 10.899, "positions_angstrom": {"Mg": [[1.724, 10.796, 6.779], [8.803, 10.827, 5.043], [4.441, 10.495, 1.812], [1.699, 7.212, 6.009], [5.075, 7.085, 1.568], [5.232, 6.452, 4.962], [10.497, 1.153, 1.283], [2.007, 2.392, 1.127], [5.39, 7.842, 9.597], [10.858, 8.622, 9.063], [7.699, 0.516, 1.869], [3.808, 5.899, 7.822], [8.165, 7.398, 10.352], [8.583, 8.063, 5.894], [0.473, 2.304, 5.926]], "O": [[1.105, 4.013, 9.073], [6.312, 6.397, 10.787], [3.738, 2.312, 0.233], [3.489, 0.413, 3.592], [8.96, 5.9, 9.46], [1.337, 0.808, 5.072], [5.603, 8.862, 2.363], [4.049, 7.826, 0.136], [6.917, 3.604, 6.45], [9.898, 7.618, 7.598], [1.325, 9.578, 3.623], [1.531, 7.551, 1.071], [9.587, 1.867, 5.241], [0.53, 7.178, 4.574], [6.757, 4.648, 8.82], [10.259, 3.815, 3.428], [1.987, 8.867, 6.944], [4.636, 3.137, 2.45], [1.911, 8.516, 9.655], [4.754, 1.684, 8.452], [8.997, 0.312, 0.285], [3.794, 0.451, 6.281], [5.513, 4.421, 4.504], [5.68, 10.138, 7.713], [9.185, 1.431, 2.724], [1.68, 6.21, 7.727], [5.828, 1.091, 1.358], [8.039, 9.768, 6.71], [5.34, 9.989, 4.727], [3.263, 10.39, 8.537], [7.684, 3.134, 3.957], [5.954, 3.769, 0.358], [6.774, 7.798, 4.584], [5.603, 1.756, 4.888], [10.182, 4.846, 7.574], [4.294, 4.976, 9.571], [10.512, 5.708, 1.404], [10.27, 8.193, 2.44], [1.357, 1.682, 7.68], [10.037, 7.911, 10.782], [8.033, 6.031, 6.894], [1.767, 4.136, 2.046], [7.701, 0.331, 8.888], [9.842, 9.221, 4.837], [8.091, 2.644, 10.327], [1.27, 1.422, 10.345], [4.41, 5.901, 2.929], [7.569, 10.253, 3.494], [0.296, 10.424, 8.477], [3.243, 6.055, 5.591], [7.19, 8.612, 9.133], [10.61, 3.144, 0.932], [9.946, 1.739, 9.028], [4.056, 7.81, 8.237], [3.075, 3.768, 4.356], [1.228, 4.157, 6.173], [5.544, 5.961, 6.848], [2.841, 9.941, 0.962], [1.231, 1.076, 2.371], [3.525, 3.977, 7.128]], "Si": [[10.827, 7.331, 1.19], [5.81, 4.918, 10.128], [4.253, 4.366, 3.378], [9.225, 2.597, 3.824], [4.489, 0.296, 7.802], [8.589, 1.205, 9.89], [1.765, 0.244, 3.625], [6.745, 5.016, 7.249], [0.546, 1.03, 8.966], [0.059, 8.527, 3.896], [0.189, 4.267, 2.046], [2.837, 4.485, 5.774], [9.299, 6.178, 7.916], [5.12, 2.534, 1.022], [6.436, 3.165, 4.969], [0.914, 4.823, 7.702], [7.241, 9.904, 8.096], [6.405, 9.164, 3.774], [2.829, 8.816, 8.315], [2.598, 8.523, 0.312], [4.575, 0.488, 4.853]], "Y": [[9.803, 3.886, 9.966], [3.127, 2.915, 9.084]]}}, "structure_relaxed_by_dft": {"cubic_cell_side_angstrom": 10.854, "positions_angstrom": {"Mg": [[1.702, 10.752, 6.766], [8.774, 10.776, 5.046], [4.431, 10.445, 1.793], [1.665, 7.178, 5.977], [5.056, 7.057, 1.559], [5.202, 6.43, 4.933], [10.491, 1.126, 1.221], [1.988, 2.395, 1.137], [5.379, 7.824, 9.555], [10.81, 8.584, 8.999], [7.685, 0.508, 1.853], [3.786, 5.883, 7.788], [8.136, 7.38, 10.34], [8.538, 8.01, 5.849], [0.454, 2.296, 5.913]], "O": [[1.107, 3.993, 9.072], [6.289, 6.376, 10.745], [3.706, 2.285, 0.226], [3.479, 0.407, 3.576], [8.908, 5.887, 9.433], [1.328, 0.806, 5.067], [5.6, 8.829, 2.341], [4.048, 7.831, 0.131], [6.896, 3.575, 6.414], [9.867, 7.579, 7.549], [1.342, 9.524, 3.614], [1.544, 7.508, 1.074], [9.535, 1.849, 5.21], [0.53, 7.112, 4.512], [6.732, 4.612, 8.786], [10.241, 3.813, 3.435], [1.98, 8.827, 6.905], [4.602, 3.096, 2.445], [1.895, 8.49, 9.614], [4.769, 1.682, 8.43], [8.96, 0.277, 0.255], [3.776, 0.463, 6.258], [5.474, 4.399, 4.473], [5.646, 10.073, 7.672], [9.171, 1.445, 2.664], [1.666, 6.191, 7.714], [5.811, 1.068, 1.339], [8.014, 9.721, 6.675], [5.308, 9.918, 4.718], [3.242, 10.36, 8.508], [7.658, 3.141, 3.907], [5.922, 3.754, 0.368], [6.767, 7.753, 4.561], [5.606, 1.729, 4.852], [10.131, 4.81, 7.565], [4.269, 4.97, 9.535], [10.468, 5.697, 1.404], [10.219, 8.196, 2.412], [1.36, 1.686, 7.676], [10.015, 7.885, 10.719], [7.997, 5.998, 6.855], [1.806, 4.154, 2.057], [7.627, 0.361, 8.833], [9.817, 9.176, 4.826], [8.062, 2.636, 10.344], [1.171, 1.36, 10.363], [4.369, 5.879, 2.907], [7.548, 10.228, 3.496], [0.27, 10.383, 8.411], [3.214, 6.03, 5.567], [7.178, 8.583, 9.102], [10.618, 3.146, 0.947], [9.873, 1.752, 8.958], [4.049, 7.779, 8.201], [3.048, 3.72, 4.346], [1.213, 4.136, 6.166], [5.514, 5.936, 6.817], [2.806, 9.926, 0.967], [1.223, 1.085, 2.378], [3.516, 3.962, 7.103]], "Si": [[10.792, 7.314, 1.181], [5.785, 4.9, 10.091], [4.202, 4.34, 3.35], [9.197, 2.588, 3.786], [4.476, 0.301, 7.772], [8.535, 1.205, 9.84], [1.762, 0.243, 3.619], [6.711, 4.984, 7.213], [0.512, 1.026, 8.936], [0.067, 8.488, 3.871], [0.222, 4.276, 2.061], [2.816, 4.457, 5.75], [9.251, 6.15, 7.887], [5.093, 2.508, 1.015], [6.414, 3.151, 4.926], [0.907, 4.797, 7.698], [7.209, 9.867, 8.055], [6.391, 9.124, 3.759], [2.821, 8.783, 8.277], [2.583, 8.503, 0.31], [4.563, 0.477, 4.834]], "Y": [[9.757, 3.887, 9.966], [3.133, 2.912, 9.039]]}}, "run_times": ["melt and quench on the learned potential PET-MAD-S 1.6 (with VASP's single points, to correct its pressure), 6 runs (98 to 103 atoms): 3,385 to 6,738 s each on 4 vCPUs (AMD EPYC, Intel Xeon).", "r²SCAN+rVV10 relaxation in VASP, 6 runs (98 to 103 atoms): 188 to 518 s each on 16 vCPUs (AMD EPYC, Intel Xeon).", "r²SCAN response to a field in VASP, 4 runs (98 to 100 atoms): 1,047 to 1,472 s each on 16 vCPUs (AMD EPYC).", "r²SCAN+rVV10 force constants in VASP, 4 runs (98 to 100 atoms): 574 to 809 s each on 16 vCPUs (AMD EPYC).", "r²SCAN+rVV10 elastic constants in VASP, 6 runs (98 to 103 atoms): 728 to 1,226 s each on 16 vCPUs (AMD EPYC).", "HSE06 levels in VASP, 4 runs (98 to 100 atoms): 98 to 174 s each on 16 vCPUs (AMD EPYC, Intel Xeon).", "r²SCAN optical spectrum in VASP, 4 runs (98 to 100 atoms): 308 to 767 s each on 16 vCPUs (AMD EPYC, Intel Xeon)."]}